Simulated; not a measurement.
{"formula": "Sr3Sn2O7", "space_group": "Cmcm", "property": "barrier to an ion's migration", "of": {"ion": "Sr", "charge": 2, "mechanism": "interstitial", "path": "the easiest"}, "method": {"name": "r²SCAN in a supercell, on paths from nudged elastic bands in the learned potential PET-MAD", "program": "The DFT code, with UPET 0.3.1 and ASE 3.30 for the paths", "known_error": "For insulators' own interstitials we have compared only four barriers with measurements, and plain r²SCAN was 0.2 to 0.4 eV too low for F in three fluorites, and 0.06 for Ag in AgBr; the highest of those barriers is about 1.0 eV."}, "notes": ["The barrier is the least energy, above the lowest form of one isolated interstitial, at which the hops that were found join into an endless path. The energy to make the interstitial, its binding to other defects, and zero-point motion are left out.", "The supercell has 96 atoms and repeats every 8.1 Å, with the crystal's lattice held. The interstitial is made by adding Sr²⁺, against a uniform background charge, so no polaron goes with it.", "The potential's own figures and the hops' lengths come from structures that the learned potential PET-MAD relaxed and DFT didn't. The potential was trained on r²SCAN, and has no notion of charge.", "Within one search, any second potential only recalculates the energies, with no atom moved, and its figures aren't given here.", "The search follows a limited number of forms and hops, and can miss a lower path.", "Fixed settings of the search for hops, unless a run says otherwise: BFGS relaxes the defect's forms to 0.015 eV/Å or for 150 steps, whichever comes first. Each hop is first relaxed halfway along, in up to 5 of the roomiest ways past the atoms in between. Only hops that may bear on a barrier, and a few more, get a band, by one of those ways. Another way gets one only if its middle lies below that band's top, so a lower way can be missed. A band starts with 5 to 9 images between its ends, and has springs of 1 eV/Å² and the improved tangent. FIRE moves it to 0.3 eV/Å or for 25 steps, and then, with its top image climbing and looser limits for the others, to 0.04 eV/Å or for 80 steps. A band that passes a resting place is split there. A top image that hasn't settled is then moved on its own, by BFGS. A hop is given up if its ends relax to other places, if over 0.12 eV/Å is left on its top image, or if an atom jumps over 2.2 Å between images. In a larger cell BFGS relaxes each form and saddle to 0.01 eV/Å or for 110 steps, with a saddle kept from moving along its band. Any band still running 120 minutes into the search is stopped, and so is any relaxation at 180 minutes.", "Fixed settings of DFT's correction of a hop: it takes up to 10 quasi-Newton steps, which start from the potential's force constants and move no atom over 0.2 Å. They end once the next is predicted to change the energy by under 0.02 eV, or 0.06 after the last that is allowed, and that change is added. A saddle whose first forces reach 0.15 eV/Å (rms) is also tested by a step off it, if any step is left.", "The values leave out spin–orbit coupling.", "The remaining notes are on the crystal's structure and ground state.", "The gap in r²SCAN is typically 20 to 30% too narrow, by our tests."], "caution": "Some of these results are doubtful; see the notes after them.", "values": {"barrier_eV": 1.12, "path_crosses_the_crystal": "in the bc plane", "hops_calculated_in_DFT": [{"between": "two like interstitial sites", "atoms_move_by_Å": [2.42, 2.38], "saddle_above_the_lowest_form_eV": 1.12}], "neighbours_of_the_ion_that_moves_farthest": {"at_the_limiting_saddle": "6 O at 2.33 to 2.64 Å and 2 Sn at 3.08 Å", "nearest_other_atom_there": "Sr at 2.66 Å", "nearest_O_there_had_they_not_moved": "1.96 to 3.40 Å", "nearest_O_when_it_is_on_its_lattice_site": "4 at 2.42 to 2.61 Å"}, "by_the_learned_potential_alone": {"barrier_without_size_correction_eV": null, "energies_along_the_limiting_hop_without_size_correction_eV": [0.0, 0.25, 0.48, 1.11, 0.72, 0.26, 0.01], "limiting_hop_bows_by_Å": 0.3}}, "structure": {"cell": {"a": 20.539, "b": 5.798, "c": 5.722}, "sites": [["Sr", "4c", 0, 0.2468, 0.25], ["Sr", "8g", 0.1868, 0.2387, 0.25], ["Sn", "8g", 0.0985, 0.7489, 0.25], ["O", "4c", 0, 0.6836, 0.25], ["O", "8e", 0.0843, 0, 0], ["O", "8e", 0.3898, 0, 0], ["O", "8g", 0.197, 0.8036, 0.25]], "relaxed_in": "r²SCAN", "starting_structure": "a calculated one from the Materials Project"}, "ground_state": {"method": "r²SCAN", "program": "dft", "energy_above_hull_meV_per_atom": 1, "magnetic_order": "none"}, "notes_on_the_results": {"notes": ["In PET-MAD the perfect supercell is slightly unstable: relaxed from small random shifts, its atoms end up to 0.22 Å from their sites, and its energy falls by 1.5 meV per atom, or 0.14 eV in all. The hops are those of the distorted supercell, with one of each kind standing for the rest.", "As the potential relaxes it in this supercell, without DFT, the interstitial is at (0.25, 0.00, 0.00), with 6 O at 2.43 to 2.60 Å and 4 Sr at 2.86 Å.", "The barrier isn't corrected for the strain between the defect and its periodic copies, which is often worth 0.1 eV. The potential's correction, from a cell of 288 atoms (11.6 Å), wasn't applied, since its energies shift there against each other by up to 0.52 eV, which is more than strain would explain, so the cell's size may matter more than usual. By a sum over point charges, the charge's interaction with its copies makes the barrier too high by about 1.1 eV divided by the static permittivity, which wasn't calculated.", "On the potential's interstitial and saddle, r²SCAN found forces of 0.09 eV/Å (rms). Relaxing them in r²SCAN moved atoms by up to 0.06 Å. That took 1 step for the interstitial and 1 step for the saddle.", "Of 7 candidate hops, the potential has a finished band for 3. With no correction for the cell's size, it has the limiting hop's top at 1.11 eV. The lowest hops that this calculation left to the potential are one of 2.85 Å along b, with its top at 1.90 eV; one in which 2 atoms move, but not in step, by 2.38 and 2.38 Å, at 1.90 eV by a path that bows 2.1 Å. Those with no finished band include one of 2.82 Å along c, whose roughly relaxed middle lies at 2.20 eV.", "No barrier is given for all three directions, since the search in the learned potential found no path in all three directions among the hops of up to 5.7 Å that it screened. It dropped 1 of those, for lying over about 5 eV halfway or for sliding to another resting place. Longer hops, and paths by way of any but the lowest few resting places, weren't tried.", "The potential's own barrier has no value, since the top of a hop that may decide the barrier changes from 1.11 to 0.58 eV between supercells of 96 and 288 atoms. Taken as they stand, its energies give 1.11 eV in this supercell."]}, "run_times": {"this_property": ["The learned potential PET-MAD, relaxations and nudged elastic bands for an interstitial's hops, then single points of the smaller cell in PET-OMat (97 atoms, at least 3 paths, minima and saddles relaxed again with 289 atoms): 23 min on 16 vCPUs (AMD EPYC).", "The learned potential PET-MAD, finite-difference Hessian to precondition DFT's steps, 2 runs (97 atoms): 93 s to 2.7 min each on 4 vCPUs.", "r²SCAN single point, 4 runs (97 atoms, 1 k-point, charged cell): 35 to 86 s each on 4 vCPUs, summing to 3.4 min.", "Together these used 6.5 vCPU-hours."]}}